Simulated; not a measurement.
{"formula": "Sn3Se4", "space_group": "C2/m", "property": "surface energy and work function", "of": {"face": "(2 0 -1)", "termination": "Se, with Sn at 0.19 Å beneath it as cut"}, "method": {"name": "r²SCAN+rVV10 on a slab", "program": "dft", "known_error": "In our r²SCAN tests, work functions were 0.2 eV too low on average and up to 0.7 (37 faces of 16 crystals), and five elements' mean surface energies within 21% of measurement; compounds' are untested."}, "notes": ["The surface stress is rough: in our test on one face of a metal, it went from 0.8 to 1.9 N/m with the mesh and the thickness.", "The cut breaks 6.4 Sn–Se (2.89 Å) bonds per nm², for the two new faces together.", "The slab is bare and stoichiometric. A learned potential (PET-OMat) chose its cut and starting positions, from which r²SCAN+rVV10 relaxed it. A reconstruction may have been missed, and no other thickness was tried.", "The values leave out spin–orbit coupling."], "caution": "Some of these results are doubtful; see the notes after them.", "structure": {"cell": {"a": 15.447, "b": 3.996, "c": 6.934, "beta": 115.95}, "sites": [["Sn", "2a", 0, 0, 0], ["Sn", "4i", 0.2639, 0, 0.2762], ["Se", "4i", 0.125, 0, 0.4535], ["Se", "4i", 0.3735, 0, 0.0292]], "relaxed_in": "r²SCAN+rVV10", "starting_structure": "a calculated one from the Alexandria database", "slab": {"atoms": 21, "thickness_A": 18.5, "surface_cell": {"a": 4.0, "b": 8.05, "gamma": 75.6}}}, "values": {"surface_energy_J_per_m2": 0.24, "work_function_eV": 4.87, "tensile_surface_stress_averaged_over_directions_N_per_m": 0.1, "outer_atoms_move_out_from_slab_middle_A": {"Se": -0.05}}, "ground_state": {"method": "r²SCAN+rVV10", "program": "dft", "energy_above_hull_meV_per_atom": 67, "magnetic_order": "none"}, "notes_on_the_results": {"notes": ["The atoms of so soft a crystal can stay where the learned potential left them, with forces under the limit, so the outer atoms' moves are unsure.", "The remaining notes are on the crystal's structure and ground state.", "Another structure of this formula, one from Alexandria in space group R-3m, lies 27 meV per atom below the crystal."]}, "run_times": {"this_property": ["The learned potential PET-OMat, first guess at the structure, which DFT may not use (7 atoms): 10 s on 4 vCPUs (AMD EPYC).", "The learned potential PET-OMat, screening and relaxations of candidate slabs, 3 runs (at most 112 atoms): from 33 s (1 face) to 3.1 min (16 faces) on 16 vCPUs, summing to 4.3 min.", "r²SCAN+rVV10 relaxation in a fixed cell, 5 runs (cell with vacuum): from 33 s (14 atoms, 60 k-points, 6 steps) to 2.5 min (42 atoms, 25 k-points, 6 steps) on 16 vCPUs (AMD EPYC), summing to 6.1 min.", "r²SCAN+rVV10 single point, 10 runs: from 21 s (7 atoms, 1,078 k-points) to 2.1 min (42 atoms, 49 k-points, cell with vacuum) on 16 vCPUs (AMD EPYC), summing to 8.0 min.", "Together these used 4.9 vCPU-hours.", "These runs were for 5 cuts of its faces together."]}}